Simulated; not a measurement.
{"material": "amorphous Si₅₀Sr₃₂Zr₁₈ oxynitride with 35% N", "family": "silicate glasses and oxynitrides", "design": {"base": "Si", "second": "Sr", "second_percent": 32, "third": "Zr", "third_percent": 18, "fourth": null, "fourth_percent": 0, "nitrogen": 35}, "nominal_atomic_percent": {"N": 20.6, "O": 38.25, "Si": 20.58, "Sr": 13.17, "Zr": 7.41}, "method": "One cell of this glass, which learned potentials quenched from the melt and DFT then relaxed. One cell's values scatter about the glass's. Springs kept the hot anions from pairing. So fast a quench leaves more disorder than a real glass has, and the composition may really crystallise or unmix. VASP then calculated the cells in r²SCAN+rVV10 at one k-point, without spin. A cell counts as relaxed if no force is over 0.15 eV/Å. A learned potential proposes how the ions follow a strain or a field, and directions in which it slides are pinned. That can leave one cell's modulus a fifth too high. The moduli are Voigt's averages, an upper bound. Neighbours are counted within 1.32 times the cation's usual distance to its three nearest anions, and their means are over the cations. The mean bond length averages each kind of bond's median. The formation energy is from the elements' crystals and molecules, whose runs had their own cutoff and k-meshes, with no correction. The electrons' responses are plain r²SCAN's. The spectrum is of independent electrons on a finer mesh, with the empty bands raised by HSE06's shift. Tauc's line is fitted where α is 30,000 to 200,000 per cm, and no gap is given where it ends well below the cells' lowest transitions. The index is at 633 nm, from ε∞ in a finite field, with that spectrum's dispersion.", "check_against_measurements": {"summary": "Against measurements on dense films and bulk glasses of oxides and oxynitrides, this method's mean error, and its root-mean-square error in a change, were: density 1% low and 5% (45 cases); Young's modulus 18% low and 21% (29 cases); index 1% high and 3% (34 cases); dielectric constant κ 3% low and 37% (76 cases); Tauc gap 13% low and 23% (31 cases, and 1 with no value). Over amorphous materials of all sorts, they were 1% high and 2% for 50 bond lengths, and 1% high and 13% for 53 coordination numbers. No formation energy or thermal conductivity was compared.", "properties": {"density": {"bar": "met", "least_change_taken_as_resolved": "12%"}, "Young's modulus": {"bar": "missed, with an error in a change of 21% (23% among films), against a bar of 11% and 64% for predicting no change", "least_change_taken_as_resolved": "26%"}, "refractive index": {"bar": "missed, with an error in a change of 4.1% among films, against a bar of 3.5% and 19% for predicting no change", "least_change_taken_as_resolved": "7%"}, "dielectric constant κ": {"bar": "missed, with an error in a change of 37% (45% among films), against a bar of 15% and 90% for predicting no change", "least_change_taken_as_resolved": "45%"}, "Tauc gap": {"bar": "missed, with an error in a change of 23%, against a bar of 9% and 39% for predicting no change", "least_change_taken_as_resolved": "26%"}, "mean bond length": {"bar": "missed, with an error in a change of 2.7% among films, against a bar of 2% and 22% for predicting no change", "least_change_taken_as_resolved": "4%"}, "mean coordination number": {"bar": "missed, with an error in a change of 13% (15% among films), against a bar of 10% and 69% for predicting no change", "least_change_taken_as_resolved": "17%"}}}, "atoms_in_the_cell": {"N": 20, "O": 38, "Si": 20, "Sr": 12, "Zr": 8}, "density_g_per_cm3": 3.993, "youngs_modulus_gpa": 108.296, "mean_coordination": 5.25, "mean_bond_length_angstrom": 2.173, "formation_energy_ev_per_atom": -2.546, "static_dielectric_constant": 12.305, "refractive_index": 1.93, "tauc_gap_ev": 4.027, "bulk_modulus_gpa": 87.244, "shear_modulus_gpa": 41.874, "electronic_dielectric_constant": 3.594, "hse06_gap_between_levels_at_gamma_ev": 3.955, "failures": [], "structure_from_the_learned_potential": {"cubic_cell_side_angstrom": 11.061, "positions_angstrom": {"N": [[3.484, 2.09, 3.607], [8.519, 4.121, 7.059], [1.553, 10.145, 10.996], [7.613, 9.574, 5.871], [3.918, 5.482, 0.6], [5.265, 5.308, 3.138], [6.168, 6.965, 1.072], [10.329, 0.514, 9.814], [5.604, 6.356, 6.028], [0.14, 5.491, 6.905], [8.038, 5.946, 3.61], [8.348, 0.036, 0.788], [5.305, 8.111, 3.798], [6.791, 4.202, 1.463], [2.792, 1.36, 0.781], [3.375, 4.448, 5.149], [0.027, 1.034, 1.341], [3.465, 1.041, 6.496], [1.334, 3.793, 3.091], [7.052, 0.791, 7.635]], "O": [[5.789, 3.263, 7.923], [5.124, 8.274, 9.834], [10.651, 6.337, 4.36], [9.276, 6.054, 8.798], [6.037, 9.52, 1.445], [7.746, 8.188, 10.372], [2.928, 10.118, 8.458], [1.539, 2.714, 5.597], [10.234, 10.266, 4.529], [5.077, 10.082, 6.951], [1.802, 7.474, 0.063], [9.104, 2.505, 0.288], [8.158, 1.628, 2.956], [8.093, 6.964, 6.558], [1.875, 6.326, 2.302], [10.346, 5.384, 2.09], [1.057, 1.292, 7.871], [10.585, 3.844, 8.877], [2.919, 5.876, 8.282], [8.148, 8.974, 3.185], [1.975, 6.808, 5.552], [6.259, 0.452, 4.971], [0.154, 8.537, 9.442], [0.956, 4.683, 0.375], [1.883, 10.599, 2.653], [1.566, 9.871, 5.406], [6.568, 2.147, 10.138], [5.32, 1.466, 1.677], [3.742, 8.09, 1.632], [4.711, 0.907, 8.921], [8.988, 1.545, 5.251], [2.611, 3.234, 7.957], [9.626, 3.743, 3.96], [10.761, 8.152, 6.098], [10.463, 8.568, 0.979], [6.428, 5.979, 9.47], [10.523, 10.361, 7.212], [7.07, 3.526, 4.27]], "Si": [[2.92, 6.761, 1.073], [1.505, 0.239, 1.214], [0.336, 6.701, 5.766], [5.37, 8.177, 2.099], [0.046, 9.758, 5.837], [2.183, 1.973, 6.957], [0.929, 4.922, 1.974], [9.614, 5.356, 3.567], [9.843, 4.835, 7.805], [6.872, 4.771, 3.167], [9.767, 0.931, 0.304], [3.972, 0.041, 7.711], [2.491, 3.365, 4.185], [8.446, 2.641, 4.207], [3.787, 1.792, 2.015], [6.545, 10.778, 6.454], [6.309, 7.359, 10.41], [6.135, 1.794, 8.607], [0.66, 8.726, 11.002], [5.413, 5.412, 1.418]], "Sr": [[9.432, 1.727, 7.695], [0.213, 1.465, 3.738], [8.884, 4.902, 11.025], [0.684, 8.536, 3.147], [4.223, 10.342, 10.878], [0.961, 2.588, 10.319], [3.681, 10.607, 4.419], [0.753, 6.095, 9.464], [8.966, 8.549, 8.135], [4.05, 7.914, 7.787], [4.326, 4.26, 9.544], [5.233, 2.703, 5.571]], "Zr": [[8.186, 10.712, 4.24], [7.163, 7.643, 4.882], [7.198, 2.006, 0.998], [8.16, 9.186, 1.109], [7.134, 5.485, 7.45], [4.237, 6.328, 4.59], [0.713, 10.594, 8.924], [2.181, 4.861, 6.769]]}}, "structure_relaxed_by_dft": {"cubic_cell_side_angstrom": 11.035, "positions_angstrom": {"N": [[3.482, 2.093, 3.599], [8.498, 4.087, 6.993], [1.55, 10.118, 10.961], [7.616, 9.563, 5.853], [3.903, 5.458, 0.619], [5.253, 5.29, 3.157], [6.15, 6.94, 1.079], [10.307, 0.503, 9.801], [5.585, 6.331, 6.054], [0.129, 5.489, 6.871], [8.019, 5.944, 3.606], [8.321, 0.044, 0.827], [5.291, 8.102, 3.784], [6.764, 4.173, 1.484], [2.773, 1.366, 0.766], [3.365, 4.455, 5.125], [0.022, 0.997, 1.368], [3.467, 1.045, 6.471], [1.316, 3.78, 3.063], [7.028, 0.804, 7.615]], "O": [[5.783, 3.286, 7.916], [5.141, 8.256, 9.799], [10.645, 6.364, 4.321], [9.211, 6.007, 8.747], [6.039, 9.5, 1.427], [7.755, 8.133, 10.358], [2.923, 10.105, 8.45], [1.535, 2.724, 5.581], [10.21, 10.244, 4.499], [5.074, 10.053, 6.945], [1.796, 7.452, 0.036], [9.09, 2.486, 0.302], [8.161, 1.655, 2.989], [8.056, 6.941, 6.544], [1.839, 6.331, 2.278], [10.303, 5.375, 2.065], [1.041, 1.279, 7.84], [10.565, 3.825, 8.83], [2.91, 5.846, 8.266], [8.161, 8.944, 3.183], [1.987, 6.811, 5.538], [6.237, 0.453, 4.953], [0.152, 8.508, 9.388], [0.942, 4.683, 0.348], [1.925, 10.561, 2.64], [1.56, 9.883, 5.42], [6.566, 2.159, 10.126], [5.303, 1.399, 1.667], [3.737, 8.084, 1.594], [4.692, 0.929, 8.906], [9.004, 1.532, 5.264], [2.594, 3.22, 7.95], [9.632, 3.764, 3.988], [10.737, 8.145, 6.094], [10.419, 8.547, 0.947], [6.413, 5.927, 9.49], [10.46, 10.347, 7.195], [7.073, 3.533, 4.301]], "Si": [[2.909, 6.746, 1.062], [1.511, 0.23, 1.211], [0.344, 6.7, 5.743], [5.359, 8.166, 2.083], [0.028, 9.75, 5.823], [2.175, 1.965, 6.936], [0.914, 4.921, 1.952], [9.595, 5.368, 3.555], [9.814, 4.803, 7.748], [6.856, 4.756, 3.179], [9.747, 0.914, 0.32], [3.969, 0.05, 7.693], [2.492, 3.379, 4.148], [8.457, 2.662, 4.256], [3.774, 1.78, 2.005], [6.54, 10.754, 6.436], [6.304, 7.323, 10.399], [6.122, 1.809, 8.595], [0.659, 8.701, 10.955], [5.394, 5.387, 1.438]], "Sr": [[9.404, 1.716, 7.699], [0.219, 1.48, 3.738], [8.847, 4.862, 10.974], [0.636, 8.548, 3.117], [4.223, 10.31, 10.854], [0.962, 2.576, 10.288], [3.704, 10.546, 4.414], [0.743, 6.079, 9.415], [8.919, 8.531, 8.109], [4.008, 7.898, 7.79], [4.287, 4.227, 9.545], [5.226, 2.702, 5.553]], "Zr": [[8.172, 10.715, 4.197], [7.157, 7.635, 4.87], [7.181, 1.977, 1.024], [8.164, 9.147, 1.111], [7.117, 5.442, 7.462], [4.236, 6.345, 4.611], [0.711, 10.56, 8.885], [2.169, 4.83, 6.743]]}}, "run_times": ["melt and quench on the learned potential PET-MAD-S 1.6 (with VASP's single points, to correct its pressure), 6 runs (97 to 98 atoms): 3,590 to 8,486 s each on 4 vCPUs (AMD EPYC, Intel Xeon).", "r²SCAN+rVV10 relaxation in VASP, 6 runs (97 to 98 atoms): 226 to 528 s each on 16 vCPUs (AMD EPYC, Intel Xeon).", "r²SCAN response to a field in VASP, 4 runs (97 to 98 atoms): 1,171 to 3,349 s each on 16 vCPUs (AMD EPYC).", "r²SCAN+rVV10 force constants in VASP, 4 runs (97 to 98 atoms): 349 to 572 s each on 16 vCPUs (AMD EPYC, Intel Xeon).", "r²SCAN+rVV10 elastic constants in VASP, 6 runs (97 to 98 atoms): 576 to 1,194 s each on 16 vCPUs (AMD EPYC, Intel Xeon).", "HSE06 levels in VASP, 4 runs (97 to 98 atoms): 124 to 338 s each on 16 vCPUs (AMD EPYC, Intel Xeon).", "r²SCAN optical spectrum in VASP, 4 runs (97 to 98 atoms): 462 to 1,026 s each on 16 vCPUs (AMD EPYC, Intel Xeon)."]}